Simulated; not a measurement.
{"formula": "Si", "crystal": "Si", "space_group": "Fd-3m", "property": "how much a point defect lowers the lattice thermal conductivity", "of": {"defect": "In on Si's site", "site": "8a (0.125, 0.125, 0.125)", "charge": -1, "unpaired_electrons": 0, "guest's_distance_from_that_site_in_r²SCAN_Å": 0.0, "masses_amu": {"In": 114.8, "Si": 28.1}, "1e20_per_cm3_as_percent_of_the_atoms": 0.2}, "series": ["Defects on Si's site in Si, at a charge of −1, as scatterers of heat", "In on Si's site in Si, at each charge, as a scatterer of heat", "In on Si's site in different crystals, at a charge of −1, as a scatterer of heat"], "method": {"programs": "VASP 6.6.1 for the forces, phono3py 4.13 for three-phonon scattering and the Boltzmann equation, FourPhonon 1.3 for four-phonon scattering, and our own scripts for the sum over the three lowest branches, isotope scattering (by Tamura's formula), relaxations, force constants and T-matrix", "steps": ["The defect's spin and starting structure were taken from a separate search of ours in VASP, among several structures. By that search's energies in r²SCAN, set against HSE06's band edges, this is its stable charge for Fermi levels from 0.24 to 1.14 eV above the valence-band top, in a gap of 1.14 eV.", "It was relaxed in r²SCAN in supercells of 64 and 216 sites, and from r²SCAN's structure in HSE06 and in PBEsol in 64, each at that method's own lattice constants, in a uniform background charge. Since one k-point can distort a defect in the small supercell, r²SCAN relaxed it there with 4 symmetric ones, and the force that one alone then leaves was taken out of the other two methods' relaxations. Its distances and stretching constants are given for the large supercell in r²SCAN, and for the small one in the other two.", "In each of those, force constants were calculated for the guest and its first neighbours, and for any far-moved or spin-bearing atoms and their neighbours, by moves of ±0.02 Å, with symmetry used for equivalent atoms. In r²SCAN's small supercell that was done for the nearest 17 atoms, out to about the second neighbours, and every method takes the outer ones' part from there. HSE06 and PBEsol take the change from the small supercell to the large one from r²SCAN. Further out, to about 11 Å, the change in the force constants comes from the defect's strain and the pure crystal's third-order constants.", "Each phonon's rate of scattering is the T-matrix's, which holds to all orders for one defect in an endless crystal (after Mingo and others, 2010). It's averaged over the defect's orientations, multiplied by the concentration, and added to the phonon's other rates. A rate that is given for a frequency is a weighted mean over the phonons within about 12% of it, each scaled to it as the fourth power (or within about 20% and as the square, for the pure crystal's). So near a sharp resonance it can be far from the rate at that very frequency. Mass and bonds interfere, so their separate parts don't add up to the whole. A resonance here is a frequency at which one scattering channel's phase shift rises through an odd multiple of π/2, where that channel scatters as strongly as it can. It may be sharp or very broad, and is counted only if the shift goes on by at least 0.1π before it falls back. The shifts are found with the crystal's spectrum smoothed over about 0.2% of its highest frequency, so a resonance that needs a sharper feature of that spectrum, such as a flat band's edge, isn't counted. In 200 tests on coarser grids of frequencies and wavevectors, 96% gave the same result within 3%. In the others the lowest resonance moved by up to 60%, or was found on only one grid.", "The pure crystal was relaxed in each method, at 0 K and with no thermal expansion. HSE06's was relaxed in r²SCAN with the hybrid's change in the forces and stress added, as found in a supercell of 64 atoms.", "Its harmonic force constants come from moving each atom by ±0.02 Å, in r²SCAN in a supercell of 216 atoms. HSE06's and PBEsol's are those, plus the method's own difference from r²SCAN in 64 atoms. Each supercell has one k-point, away from Γ, and a cutoff of 420 eV.", "Its third- and fourth-order constants were fitted to the forces in small, randomly shaken supercells, in r²SCAN and in PBEsol. HSE06 has no fit of its own. It takes r²SCAN's, with the third order multiplied by 1.02, the ratio of the two methods' cubic forces in one shaken supercell.", "The conductivity is the lattice's alone, with three-phonon, four-phonon and natural isotope scattering, and is a mean over directions unless one is named. Relaxation times were summed over a mesh of 29,791 wavevectors, except in the three lowest branches, which our own script summed over 6,000 distinct ones that crowd towards Γ. There the three- and four-phonon rates are interpolated, with the three-phonon ones near Γ calculated on meshes two and four times as fine. For longer waves than were calculated, both are taken to fall as the square of the frequency. What the full solution of the Boltzmann equation adds to the relaxation times' result was taken from a mesh of 9,261 wavevectors, and the tunnelling between branches was added."], "known_error": "This method missed our pass mark against measurements at 300 K. For 11 impurities that give few free carriers, r²SCAN's added thermal resistivity is typically off by a factor of 1.6, either way, where the mark was 1.5. The worst three are off by 2.5 to 3, and the conductivity itself typically by 22%. Of 21 pairs of their samples that differ clearly, 15 are in the right order. A twelfth impurity gave no result. It's much worse for dopants that give free carriers. For five in Si, 3C-SiC and GaN, the measured added resistivity is typically four times r²SCAN's, and can be far more, probably because the carriers' own scattering is left out. So these values aren't those of a crystal with that many free carriers. The change in the force constants is cut off beyond the nearest atoms, in every method alike. Against r²SCAN's own forces for a frozen sound wave, on ten dopants, that put the bonds' part of the scattering off by about 10% in the middle of the acoustic band, and by a typical factor of 1.5 (2.7 at worst) at the lowest frequencies tested, either way. Against published calculations of 12 defects, r²SCAN's added resistivity is within 40% for nine. For three shallow dopants it's about two to four times smaller than theirs, which we haven't explained."}, "results": {"r²SCAN": {"mean_conductivity_at_300_K_without_free_carriers_W_per_m_K": {"pure": 159, "1e17 per cm³": 158, "1e18 per cm³": 152, "1e19 per cm³": 126, "1e20 per cm³": 68.3, "1e21 per cm³": 21.6}, "defects_per_cm3_that_lower_it_by": {"a tenth": 3e+18, "half": 6.7e+19}, "with_1e20_defects_per_cm3": {"fall_at_300_K_percent": 57, "added_thermal_resistivity_at_300_K_m_K_per_kW": 8.3, "conductivity_at_300_K_with_part_of_the_scattering_W_per_m_K": {"the change of mass alone": 73.4, "the change of the bonds alone": 119}, "other_conductivities_W_per_m_K": {"at 200 K": {"pure": 285, "with_defects": 94.2}, "at 400 K": {"pure": 110, "with_defects": 55.0}, "at 600 K": {"pure": 67.1, "with_defects": 39.7}, "with boundaries that limit free paths to 20 nm, at 300 K": {"pure": 17.9, "with_defects": 13.5}, "with boundaries that limit free paths to 100 nm, at 300 K": {"pure": 46.2, "with_defects": 26.0}, "with boundaries that limit free paths to 1000 nm, at 300 K": {"pure": 95.0, "with_defects": 39.6}}, "below_which_half_of_the_heat_is_carried_by_relaxation_times_at_300_K": {"frequency_THz": {"pure": 3.1}, "free_path_nm": {"pure": 370}}, "mean_scattering_rates_of_phonons_at_300_K_per_ns": {"1 THz": {"by_the_defects": 0.38, "by_their_mass_alone": 0.3, "by_their_bonds_alone": 0.025, "in_the_pure_crystal": 0.95}, "1.5 THz": {"by_the_defects": 3.3, "by_their_mass_alone": 2.0, "by_their_bonds_alone": 0.13, "in_the_pure_crystal": 2.5}, "2 THz": {"by_the_defects": 38, "by_their_mass_alone": 11, "by_their_bonds_alone": 0.47, "in_the_pure_crystal": 5.5}, "3 THz": {"by_the_defects": 100, "by_their_mass_alone": 290, "by_their_bonds_alone": 6.8, "in_the_pure_crystal": 14}, "4 THz": {"by_the_defects": 96, "by_their_mass_alone": 91, "by_their_bonds_alone": 90, "in_the_pure_crystal": 41}, "6 THz": {"by_the_defects": 92, "by_their_mass_alone": 60, "by_their_bonds_alone": 52, "in_the_pure_crystal": 53}}}, "lowest_resonance": {"frequency_THz": 2.5}, "the_guest's_neighbours": [{"to": "4 Si", "distance_Å": 2.51, "stretching_constant_eV_per_Å2": 7.4}], "Si's_neighbours_in_the_pure_crystal": [{"to": "4 Si", "distance_Å": 2.36, "stretching_constant_eV_per_Å2": 7.8}], "principal_stiffnesses_against_moving_that_atom_alone_eV_per_Å2": {"In": [11.0, 11.0, 11.0], "Si in the pure crystal": [13.8, 13.8, 13.8]}}, "HSE06": {"mean_conductivity_at_300_K_without_free_carriers_W_per_m_K": {"pure": 167, "1e17 per cm³": 166, "1e18 per cm³": 159, "1e19 per cm³": 132, "1e20 per cm³": 71.1, "1e21 per cm³": 22.4}, "defects_per_cm3_that_lower_it_by": {"a tenth": 2.8e+18, "half": 6.5e+19}, "with_1e20_defects_per_cm3": {"fall_at_300_K_percent": 58, "added_thermal_resistivity_at_300_K_m_K_per_kW": 8.1, "conductivity_at_300_K_with_part_of_the_scattering_W_per_m_K": {"the change of mass alone": 76.7, "the change of the bonds alone": 125}, "other_conductivities_W_per_m_K": {"at 200 K": {"pure": 302, "with_defects": 98.1}, "at 400 K": {"pure": 116, "with_defects": 57.4}, "at 600 K": {"pure": 70.9, "with_defects": 41.6}, "with boundaries that limit free paths to 20 nm, at 300 K": {"pure": 18.1, "with_defects": 13.6}, "with boundaries that limit free paths to 100 nm, at 300 K": {"pure": 46.6, "with_defects": 26.3}, "with boundaries that limit free paths to 1000 nm, at 300 K": {"pure": 97.0, "with_defects": 40.3}}, "below_which_half_of_the_heat_is_carried_by_relaxation_times_at_300_K": {"frequency_THz": {"pure": 3.0}, "free_path_nm": {"pure": 440}}, "mean_scattering_rates_of_phonons_at_300_K_per_ns": {"1 THz": {"by_the_defects": 0.38, "by_their_mass_alone": 0.29, "by_their_bonds_alone": 0.027, "in_the_pure_crystal": 0.88}, "1.5 THz": {"by_the_defects": 3.4, "by_their_mass_alone": 2.0, "by_their_bonds_alone": 0.14, "in_the_pure_crystal": 2.3}, "2 THz": {"by_the_defects": 41, "by_their_mass_alone": 11, "by_their_bonds_alone": 0.5, "in_the_pure_crystal": 5.0}, "3 THz": {"by_the_defects": 93, "by_their_mass_alone": 290, "by_their_bonds_alone": 7.7, "in_the_pure_crystal": 13}, "4 THz": {"by_the_defects": 96, "by_their_mass_alone": 90, "by_their_bonds_alone": 98, "in_the_pure_crystal": 39}, "6 THz": {"by_the_defects": 93, "by_their_mass_alone": 59, "by_their_bonds_alone": 53, "in_the_pure_crystal": 56}}}, "lowest_resonance": {"frequency_THz": 2.4}, "the_guest's_neighbours": [{"to": "4 Si", "distance_Å": 2.5, "stretching_constant_eV_per_Å2": 7.8}], "Si's_neighbours_in_the_pure_crystal": [{"to": "4 Si", "distance_Å": 2.35, "stretching_constant_eV_per_Å2": 8.1}], "principal_stiffnesses_against_moving_that_atom_alone_eV_per_Å2": {"In": [11.2, 11.2, 11.2], "Si in the pure crystal": [14.3, 14.3, 14.3]}}, "PBEsol": {"mean_conductivity_at_300_K_without_free_carriers_W_per_m_K": {"pure": 127, "1e17 per cm³": 127, "1e18 per cm³": 121, "1e19 per cm³": 102, "1e20 per cm³": 58.2, "1e21 per cm³": 19.5}, "defects_per_cm3_that_lower_it_by": {"a tenth": 3e+18, "half": 7.8e+19}, "with_1e20_defects_per_cm3": {"fall_at_300_K_percent": 54, "added_thermal_resistivity_at_300_K_m_K_per_kW": 9.3, "conductivity_at_300_K_with_part_of_the_scattering_W_per_m_K": {"the change of mass alone": 62.9, "the change of the bonds alone": 97.0}, "other_conductivities_W_per_m_K": {"at 200 K": {"pure": 231, "with_defects": 81.5}, "at 400 K": {"pure": 87.3, "with_defects": 46.1}, "at 600 K": {"pure": 52.9, "with_defects": 32.7}, "with boundaries that limit free paths to 20 nm, at 300 K": {"pure": 15.3, "with_defects": 11.8}, "with boundaries that limit free paths to 100 nm, at 300 K": {"pure": 36.2, "with_defects": 22.0}, "with boundaries that limit free paths to 1000 nm, at 300 K": {"pure": 73.1, "with_defects": 33.5}}, "below_which_half_of_the_heat_is_carried_by_relaxation_times_at_300_K": {"frequency_THz": {"pure": 2.6}, "free_path_nm": {"pure": 540}}, "mean_scattering_rates_of_phonons_at_300_K_per_ns": {"1 THz": {"by_the_defects": 0.52, "by_their_mass_alone": 0.38, "by_their_bonds_alone": 0.039, "in_the_pure_crystal": 1.1}, "1.5 THz": {"by_the_defects": 6.0, "by_their_mass_alone": 2.8, "by_their_bonds_alone": 0.21, "in_the_pure_crystal": 2.8}, "2 THz": {"by_the_defects": 210, "by_their_mass_alone": 18, "by_their_bonds_alone": 0.82, "in_the_pure_crystal": 6.3}, "3 THz": {"by_the_defects": 61, "by_their_mass_alone": 160, "by_their_bonds_alone": 55, "in_the_pure_crystal": 21}, "4 THz": {"by_the_defects": 86, "by_their_mass_alone": 53, "by_their_bonds_alone": 95, "in_the_pure_crystal": 66}, "6 THz": {"by_the_defects": 80, "by_their_mass_alone": 49, "by_their_bonds_alone": 56, "in_the_pure_crystal": 84}}}, "lowest_resonance": {"frequency_THz": 2.2}, "the_guest's_neighbours": [{"to": "4 Si", "distance_Å": 2.5, "stretching_constant_eV_per_Å2": 7.5}], "Si's_neighbours_in_the_pure_crystal": [{"to": "4 Si", "distance_Å": 2.35, "stretching_constant_eV_per_Å2": 7.7}], "principal_stiffnesses_against_moving_that_atom_alone_eV_per_Å2": {"In": [10.5, 10.5, 10.5], "Si in the pure crystal": [13.1, 13.1, 13.1]}}}, "agreement": "At 300 K, 1e20 of these defects per cm³ lower the mean conductivity by 57% in r²SCAN, 58% in HSE06 and 54% in PBEsol. So the methods agree closely on the added resistivity, whose largest value is 1.15 times the smallest. Beside that of the Si that it replaces, the guest's mean stiffness is 20% lower in r²SCAN, 21% lower in HSE06 and 20% lower in PBEsol. In every method the change of mass alone scatters more than that of the bonds. The lowest resonance is at 2.5 THz in r²SCAN, 2.4 THz in HSE06 and 2.2 THz in PBEsol.", "structure": {"host": {"cell_in_Å": {"r²SCAN": {"a": 5.44}, "HSE06": {"a": 5.432}, "PBEsol": {"a": 5.436}}, "sites_in_r²SCAN": [["Si", "8a", 0.125, 0.125, 0.125]], "origin_choice": 2, "starting_structure": "a measured one from the Crystallography Open Database"}, "the_guest's_place_in_r²SCAN_as_fractions_of_the_cell": [0.125, 0.125, 0.125], "nearby_atoms_in_r²SCAN_in_Å_from_the_guest_with_x_along_a_and_y_in_the_plane_of_a_and_b": [["In", 0.0, 0.0, 0.0], ["Si", 1.45, -1.45, 1.45], ["Si", 1.45, 1.45, -1.45], ["Si", -1.45, -1.45, -1.45], ["Si", -1.45, 1.45, 1.45], ["Si", -0.02, -2.75, -2.75], ["Si", 2.75, 0.02, -2.75], ["Si", 2.75, -2.75, 0.02], ["Si", -0.02, 2.75, 2.75], ["Si", -2.75, -2.75, -0.02], ["Si", -2.75, 0.02, 2.75], ["Si", 2.75, 2.75, -0.02], ["Si", 0.02, 2.75, -2.75], ["Si", -2.75, -0.02, -2.75], ["Si", -2.75, 2.75, 0.02], ["Si", 0.02, -2.75, 2.75], ["Si", 2.75, -0.02, 2.75]]}, "notes": {"on all the methods": ["These values are for this defect alone, spread at random, with no clusters or precipitates. The higher concentrations may be far more than the crystal can dissolve.", "A charged defect comes with free carriers or with other defects that balance its charge, and their own scattering is left out, as is any heat that carriers conduct. For a shallow dopant, the free carriers can scatter more than the dopant does.", "Spin–orbit coupling is left out.", "In r²SCAN, the added resistivity at 1e20 per cm³ changes by 2.4% without the finest mesh of wavevectors, by relaxation times, and by 0.77% if the second neighbours' own force constants come from the strain alone.", "The pure crystal's own force constants and scattering rates were calculated once beforehand, in 83 core-hours, which the runs below leave out.", "VASP prints its BRMIX warning once in a charged cell's first, rough run, since that starts from neutral atoms' density. That one is harmless."]}, "run_times": ["r²SCAN relaxation in VASP, 2 runs (64 to 216 atoms): 237 to 384 s each on 32 vCPUs (Intel Xeon).", "r²SCAN relaxation in VASP (64 atoms): 50 s on 16 vCPUs (Intel Xeon).", "r²SCAN force constants in VASP (64 atoms): 446 s on 16 vCPUs (Intel Xeon).", "the change in the force constants, and the supercell's stability, 4 runs: 2 s each on 4 vCPUs (Intel Xeon).", "r²SCAN force constants in VASP, 2 runs (216 atoms): 1,291 to 1,296 s each on 32 vCPUs (AMD EPYC).", "the T-matrix, and the Boltzmann equation in phono3py, 3 runs: 374 to 571 s each on 16 vCPUs (AMD EPYC).", "the scattering's phase shifts, for any resonances, 3 runs: 69 to 85 s each on 16 vCPUs (AMD EPYC, Intel Xeon).", "HSE06 relaxation in VASP (64 atoms): 240 s on 16 vCPUs (AMD EPYC).", "HSE06 force constants in VASP (64 atoms): 1,009 s on 16 vCPUs (AMD EPYC).", "PBEsol relaxation in VASP (64 atoms): 43 s on 16 vCPUs (AMD EPYC).", "PBEsol force constants in VASP (64 atoms): 143 s on 16 vCPUs (AMD EPYC)."]}